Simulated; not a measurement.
{"formula": "ZrMo6S8", "space_group": "R-3", "property": "refractive index and optical absorption", "method": {"name": "r²SCAN by independent particles, moved to HSE06's gap, without excitons, local fields, phonons or spin–orbit coupling", "program": "dft", "known_error": "In our tests on 54 crystals with direct gaps over 1.2 eV, it missed the refractive index measured below the gap by 3% on average, while Abbe numbers were about a quarter too high, and absorption near the edge was often only half the measured."}, "notes": ["Coordinates of k are in the reciprocal axes of the conventional cell."], "caution": "The crystal's structure or ground state is in some doubt; see the notes after the results.", "structure": {"cell": {"a": 9.054, "c": 11.074}, "sites": [["Zr", "3a", 0, 0, 0], ["Mo", "18f", 0.0203, 0.1779, 0.4002], ["S", "6c", 0, 0, 0.2313], ["S", "18f", 0.0089, 0.6199, 0.7482]], "relaxed_in": "r²SCAN", "starting_structure": "a calculated one from the Alexandria database"}, "values": {"refractive_index_at_long_wavelengths": 4.82, "electronic_permittivity": 23.3, "refractive_index_at_589_nm": 4.18, "refractive_index_at_589_nm_by_polarisation": {"across c": 4.32, "along c": 3.9}, "birefringence_at_long_wavelengths": 0.914, "birefringence_at_589_nm": 0.417, "abbe_number": null, "onset_of_direct_absorption_at_1_per_μm_eV": 0.75, "onset_above_band_gap_eV": 0.11, "onset_of_direct_absorption_at_10_per_μm_eV": 0.81, "direct_absorption_at_589_nm_per_μm": 34, "efficiency_of_an_ideal_solar_cell_0.5_μm_thick_by_direct_absorption_percent": 19.4}, "ground_state": {"method": "r²SCAN", "program": "dft", "energy_above_hull_meV_per_atom": 16, "magnetic_order": "none"}, "notes_on_the_results": {"notes": ["Every transition is moved up by 0.33 eV, which makes the least direct gap 0.75 eV, as in HSE06. The band gap in HSE06 is 0.64 eV, and without phonons nothing is absorbed between the two.", "The transition across r²SCAN's least direct gap, at a point near k = (0.41, −0.17, 0.5), is weak: its Kane energy 2|p|²/m is 0.33 eV, as a mean over polarisations (0.14 across c and 0.72 along c). The first transition at that point whose mean Kane energy is 1 eV or more lies 2.58 eV higher. But absorption is strong just above that gap, so the transition across the least direct gap doesn't describe the edge.", "Up to 8 eV, the mean ε₂, smoothed by 0.1 eV, has peaks of 17 at 1.0 eV, 17 at 2.3 eV and 18 at 3.7 eV.", "Light of 589 nm lies above the direct gap, so the index there is the real part of a complex one, which we haven't tested and which can change fast with the wavelength. The mean index doesn't rise from 656 nm to 486, where it is 4.43 and 3.83, so it has no Abbe number.", "Sunlight (AM1.5G) offers 61.1 mA/cm² above the band gap of 0.64 eV, of which a film 500 nm thick on a mirror, with no reflection at its front, absorbs 57.4 by direct transitions. With only the radiative loss of a perfect absorber with that gap, a film's efficiency would be 19.4%.", "The onsets share the error of HSE06's gap. In our tests on 27 semiconductors to which it gave under 1 eV, HSE06 missed the measured gap by 0.2 eV on average.", "The remaining notes are on the crystal's structure and ground state.", "In r²SCAN, a gap as narrow as this crystal's is often half the real one, or less."]}, "run_times": {"this_property": ["HSE06 single point with band energies, 3 runs (15 atoms, 54 k-points): from 33 s (bands at 4 k-points) to 40 s (bands at 14 k-points) on 16 vCPUs (AMD EPYC), summing to 1.9 min.", "HSE06 single point (15 atoms, 54 k-points): 17 s on 16 vCPUs (AMD EPYC).", "r²SCAN single point with independent-particle optics (15 atoms, 128 k-points, 160 bands, k·p interpolation between the k-points): 73 s on 4 vCPUs (AMD EPYC).", "r²SCAN single point with independent-particle optics (15 atoms, 128 k-points, 1 k-point for the optics, 54 empty bands): 25 s on 4 vCPUs (AMD EPYC).", "Together these used 41 vCPU-minutes."]}}